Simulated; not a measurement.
{"defect": "a vacancy of O", "place": "0.8 Å into the amorphous HfO₂ from interface 1, the upper (110) face of GaAs under HfO₂", "stack": "HfO₂ on GaAs(110)", "series": ["the O vacancy in a stack of HfO₂ on GaAs(110), by its depth at interface 1, the upper (110) face of GaAs under HfO₂"], "model": "The clean cell has 217 atoms and is 11.3 × 12.0 Å in the plane. It repeats 16 Å of GaAs and 11 Å of amorphous HfO₂, with no vacuum. The cell is a periodic stack of 16 Å of GaAs(110), at its own r²SCAN lattice in the plane, and 11 Å of amorphous HfO₂, of about 9.7 g/cm³. The channel's two faces have 10 As–Hf, 10 Ga–O, 2 Ga–H and 2 As–H bonds. The film has just enough oxygen to close every shell. The learned potentials NEP89 and PET-MAD melted the film and cooled it over about 160 ps, with restraints that kept the faces' chosen bonds, the layers and a small dipole, and kept it from crystallising. It was chosen from several such quenches for a clean gap and a weak field in the channel, in r²SCAN. r²SCAN made and undid 12 defects in it, to let it settle, and relaxed its atoms and its period. A real interface has many local structures, and this is only one model. Its faces' As was allowed to bond to the film's metal but not to O, which sets a large dipole. One As atom there is threefold. In HSE06 the film's bands, and probably its defects' levels with them, lie 1.1 eV lower against the channel than on a cation-terminated (001) face, and the barrier for electrons is 1.0 eV in place of 2.1.", "method": "Plane-wave PAW DFT in our DFT code, with waves that fade out about a cutoff of 510 eV and end at 561, the one k-point (¼, ¼, ¼) and 0.01 eV of Gaussian smearing. The meta-GGA r²SCAN and the screened hybrid HSE06 each relaxed all the atoms, at a fixed lattice. The learned potential PET-MAD, which knows no charge, relaxed 38 starts near this site and proposed 8 forms. Rough neutral single points, and then the relaxed states' orbitals, suggested which charges could be stable with the Fermi level between about -1.6 and 2.1 eV on HSE06's scale below. No charge past ±4 was tried, nor past ±2 in a cell that differs from the clean one only by an O atom or an added H. r²SCAN relaxed the likeliest forms, and some that were built by rule, with the charge +2, +1, 0, −1 or −2. In each charge that it held, it also relaxed any new form among the lowest two that another learned potential found from those forms and 32 or more distortions. That search had two rounds, whose starts and forms are counted together, repeats included. The second had more and other distortions, and handed up to twice as many forms to r²SCAN. HSE06 relaxed the lowest of them and further starts, with the charge +2, +1, 0, −1 or −2. Each charge's lowest state was then solved again, in every functional, with a free spin and a search for lower electronic states. A charge counts only if it stays at the defect. Its periodic images are removed by this study's own solution of Komsa and Pasquarello's model, with a Gaussian charge and a fitted dipole between layers of calculated permittivity, lined up at the far atoms. As a check, HSE06 relaxed each state again in a cell of twice the area, without that search. A layer's band edges are calculated apart, in the same functional on a k-mesh, and lined up by the potential at its inner atoms. They are the bulk material's, and lack a thin layer's confinement, though a monolayer's are those of the lone sheet. A crystal's have r²SCAN's shift from spin–orbit coupling, which nothing else has, and a glass's lie in the tails of its bands. No energy has vibrations or temperature.", "known_errors": "Against 10 measured levels of dangling bonds at Si and SiC under SiO₂, HSE06 was 0.58 eV off on average (28% of the gap). That failed our check, as it did no better between like cases than predicting no change. On Si its +1/0 levels were on average 0.31 eV too low (28%), and its 0/−1 levels 0.13 eV too high (12%). On SiC those of a C adatom over a second-layer C, which may not be the measured centre, were 2.01 eV too high (62%). Against 46 measured levels of main-group defects in bulk crystals, placed in the middle of such stacks' channels, HSE06 gave a value for 43, and was 0.13 eV off on average (7% of the gap). That missed our marks, but beat predicting no change between like cases. Against 24 measured levels of transition metals placed likewise, HSE06 was 0.18 eV off on average (13% of the gap). That passed our check. Against 9 measured levels in insulators, which are less surely assigned, HSE06 gave a value for 7, and was 0.54 eV off on average (8% of the insulator's calculated gap), mostly too low. That missed our marks, but beat predicting no change between like cases. Against 36 measured valence offsets at insulators, HSE06 was 0.73 eV off on average (36% of their size), mostly too low. That missed our marks, but beat predicting no change between like cases. HSE06's isotropic hyperfine couplings were a median of 22% from 9 measured ones. That missed our marks, but beat predicting no change between like cases. This stack's HSE06 barrier for holes from GaAs into amorphous HfO₂, as a mean over its interfaces, is 0.92 eV (38%) over the median of 3 laboratories' measurements, which span 0.8 eV. This stack's HSE06 barrier for electrons from the valence edge of GaAs into amorphous HfO₂, as a mean over its interfaces, is 1.04 eV (32%) under one laboratory's measurement. A 4×4 k-mesh moved r²SCAN's formation energies of seven defects by up to 0.03 eV (about 1%) in a stack on Si that is 12 Å wide, and a Si vacancy's by 0.18 eV (about 5%) in one of 11 Å. The search for forms had one round unless the method says two, and it can miss a lower one, above all in a glass. After one round, a harder search put some charge over 0.1 eV lower in r²SCAN in 18 of 70 random defects, by 0.55 eV on average (19% of those formation energies) and up to 1.3. After two, a third round did so in 8 of 50 others, by 0.47 eV on average (23% of those formation energies) and up to 1.0. A state with fewer than two unpaired electrons had our DFT code's light search for lower electronic states, and its standard one lowered none of 180 such states. In 139 defects, VASP's r²SCAN levels on the same structures differed by 0.02 eV on average (0.8% of the first layer's HSE06 gap).", "notes": ["In charge 0 the atoms ended in different forms in HSE06 and r²SCAN, so part of their difference is one of structure.", "In HSE06's charge −1 and −2 the atoms that have moved or rebonded reach nearly or right across the cell, so that form may need its own periodic images. ", "No vacancy was annealed. An ionic glass can close up around an ionised one, so charge +2 may reach lower forms, which would raise its levels. In two bulk cells of amorphous IGZO, anneals gained 0.5 to 0.9 eV, though much of that may have been the glass's own ageing.", "The defect may have further levels in its own layer's wider gap, since a charge whose orbital lies in the bands of GaAs can't be kept on it here.", "A level within about 1 eV of an edge of amorphous HfO₂ may be that of a carrier which the glass traps by itself, beside the defect.", "At a level outside the gap of GaAs, one of the two charges would in time give its carrier to those bands. It stays at the defect here, since this thin cell's gap is wider or its own atoms hold it."], "conventions": "Edges, levels and orbitals count from each functional's own valence edge of GaAs, where that layer comes nearest to the defect. A formation energy has the Fermi level there, and exchanges atoms with O₂ molecules. Atoms keep their numbers in the clean stack. The near atoms' places count from the defect's centre, with z across the layers. Each is at its periodic image nearest that, so a bond may cross the cell's edge. An IAO charge is an atom's charge in our DFT code's intrinsic atomic orbitals. A distortion includes any shift of whole layers against each other, which so small a cell can exaggerate.", "the_site_in_the_clean_stack_in_HSE06": {"atoms": [{"atom": "O99", "bonds_angstrom": ["Ga 1.982", "Hf 2.094", "Hf 2.173"], "bond_angles_degrees": [102.6, 116.4, 132.5], "iao_charge": -0.81}], "distances_between_its_neighbours_angstrom": [3.18, 3.53, 3.91]}, "band_edges_eV": {"HSE06": {"GaAs": {"valence": 0.0, "conduction": 1.25}, "amorphous HfO₂": {"valence": -3.48, "conduction": 2.07}}, "HISS": {"GaAs": {"valence": 0.0, "conduction": 1.62}, "amorphous HfO₂": {"valence": -3.94, "conduction": 2.42}}, "TASK": {"GaAs": {"valence": 0.0, "conduction": 1.56}, "amorphous HfO₂": {"valence": -3.13, "conduction": 2.19}}, "r²SCAN": {"GaAs": {"valence": 0.0, "conduction": 0.85}, "amorphous HfO₂": {"valence": -2.93, "conduction": 1.51}}, "G₀W₀ from HSE06, in the bulk crystal, on HSE06's scale, with no like correction to the defect's levels": {"known_error": "G₀W₀'s edges aren't shown to be better than the hybrids'. It has no vertex terms or vibrations, its gap of Si is 1.41 eV, or 26% over the 1.12 measured at room temperature, and a start from r²SCAN made seven crystals' gaps 6 to 15% narrower.", "GaAs": {"valence": -0.58, "conduction": 0.91}}}, "lowest held charges as the Fermi level rises through the gap of GaAs": {"HSE06": ["0", "−2"], "HISS": ["0", "−2"], "TASK": ["0", "−1", "−2"], "r²SCAN": ["0", "−1", "−2"]}, "charge_transition_levels": [{"charges": "+2/+1", "eV": {"HSE06": -0.16, "HISS": -0.03, "TASK": -0.33, "r²SCAN": -0.41}, "against GaAs": {"under the valence edge": ["HSE06", "HISS", "TASK", "r²SCAN"]}, "in_HSE06": {"both_charges_can_be_the_lowest": false, "mass_weighted_distortion_angstrom_root_u": 6.2, "note": "The two charges differ in their bonds, so the distortion and any relaxation energy include that rebonding, which may have a barrier.", "from the edges of GaAs, eV": {"over_valence": -0.16, "under_conduction": 1.41}, "from the edges of amorphous HfO₂, eV": {"over_valence": 3.32, "under_conduction": 2.24}, "at the fixed atoms of charge +2": {"vertical_level_eV": 0.53, "relaxation_energy_eV": 0.69}, "eV in a cell of twice the area": -0.14}}, {"charges": "+2/0", "eV": {"HSE06": -0.22, "HISS": -0.08, "TASK": -0.39, "r²SCAN": -0.45}, "against GaAs": {"under the valence edge": ["HSE06", "HISS", "TASK", "r²SCAN"]}, "in_HSE06": {"both_charges_can_be_the_lowest": true, "mass_weighted_distortion_angstrom_root_u": 10.8, "note": "The two charges differ in their bonds, so the distortion and any relaxation energy include that rebonding, which may have a barrier.", "from the edges of GaAs, eV": {"over_valence": -0.22, "under_conduction": 1.47}, "from the edges of amorphous HfO₂, eV": {"over_valence": 3.26, "under_conduction": 2.29}, "eV in a cell of twice the area": -0.2}}, {"charges": "+1/0", "eV": {"HSE06": -0.28, "HISS": -0.12, "TASK": -0.44, "r²SCAN": -0.48}, "against GaAs": {"under the valence edge": ["HSE06", "HISS", "TASK", "r²SCAN"]}, "in_HSE06": {"both_charges_can_be_the_lowest": false, "mass_weighted_distortion_angstrom_root_u": 4.8, "note": "The two charges differ in their bonds, so the distortion and any relaxation energy include that rebonding, which may have a barrier.", "from the edges of GaAs, eV": {"over_valence": -0.28, "under_conduction": 1.53}, "from the edges of amorphous HfO₂, eV": {"over_valence": 3.2, "under_conduction": 2.35}, "at the fixed atoms of charge +1": {"vertical_level_eV": 0.35, "relaxation_energy_eV": 0.63}, "eV in a cell of twice the area": -0.27}}, {"charges": "0/−1", "eV": {"HSE06": 1.15, "HISS": 1.43, "TASK": 1.02, "r²SCAN": 0.83}, "against GaAs": {"in the gap": ["HSE06", "HISS", "TASK", "r²SCAN"]}, "in_HSE06": {"both_charges_can_be_the_lowest": false, "mass_weighted_distortion_angstrom_root_u": 26.7, "note": "The two charges differ in their bonds, so the distortion and any relaxation energy include that rebonding, which may have a barrier.", "from the edges of GaAs, eV": {"over_valence": 1.15, "under_conduction": 0.1}, "from the edges of amorphous HfO₂, eV": {"over_valence": 4.63, "under_conduction": 0.92}, "at the fixed atoms of charge 0": {"vertical_level_eV": 1.66, "relaxation_energy_eV": 0.5}, "at the fixed atoms of charge −1": {"vertical_level_eV": 0.16, "relaxation_energy_eV": 0.99}}}, {"charges": "0/−2", "eV": {"HSE06": 1.1, "HISS": 1.33, "TASK": 1.05, "r²SCAN": 0.83}, "against GaAs": {"in the gap": ["HSE06", "HISS", "TASK", "r²SCAN"]}, "in_HSE06": {"both_charges_can_be_the_lowest": true, "mass_weighted_distortion_angstrom_root_u": 29.0, "note": "The two charges differ in their bonds, so the distortion and any relaxation energy include that rebonding, which may have a barrier.", "from the edges of GaAs, eV": {"over_valence": 1.1, "under_conduction": 0.15}, "from the edges of amorphous HfO₂, eV": {"over_valence": 4.58, "under_conduction": 0.98}}}, {"charges": "−1/−2", "eV": {"HSE06": 1.04, "HISS": 1.24, "TASK": 1.09, "r²SCAN": 0.84}, "against GaAs": {"in the gap": ["HSE06", "HISS", "TASK", "r²SCAN"]}, "in_HSE06": {"both_charges_can_be_the_lowest": false, "mass_weighted_distortion_angstrom_root_u": 4.1, "note": "The two charges differ in their bonds, so the distortion and any relaxation energy include that rebonding, which may have a barrier.", "from the edges of GaAs, eV": {"over_valence": 1.04, "under_conduction": 0.21}, "from the edges of amorphous HfO₂, eV": {"over_valence": 4.52, "under_conduction": 1.03}, "at the fixed atoms of charge −1": {"vertical_level_eV": 1.41, "relaxation_energy_eV": 0.37}, "at the fixed atoms of charge −2": {"vertical_level_eV": 0.67, "relaxation_energy_eV": 0.37}}}], "U = E(q+1) + E(q−1) − 2E(q), in eV, by q": {"+1": {"HSE06": -0.11, "HISS": -0.09, "TASK": -0.12, "r²SCAN": -0.07}, "0": {"HSE06": 1.43, "HISS": 1.55, "TASK": 1.47, "r²SCAN": 1.31}, "−1": {"HSE06": -0.11, "HISS": -0.2, "TASK": 0.06, "r²SCAN": 0.01}}, "charge_states": [{"charge": "+2", "formation_energy_eV": {"HSE06": 5.47, "HISS": 5.53, "r²SCAN": 6.12}, "in_HSE06": {"net_spin_moment_mu_B": 0, "atoms": [{"atom": "Ga90", "bonds_angstrom": {"As74": 2.356, "As95": 2.376, "As92": 2.433}, "bond_angles_degrees": [109.7, 119.7, 128.0], "iao_charge": 0.14, "iao_charge_in_the_clean_stack": 0.32}, {"atom": "Hf208", "bonds_angstrom": {"O122": 1.902, "O112": 1.929, "O206": 2.062, "O156": 2.3, "As95": 2.804}, "iao_charge": 1.47, "iao_charge_in_the_clean_stack": 1.53}, {"atom": "Hf162", "bonds_angstrom": {"O183": 1.879, "O143": 1.89, "O97": 2.146, "O159": 2.201, "As86": 3.12}, "iao_charge": 1.52, "iao_charge_in_the_clean_stack": 1.54}, {"atom": "Hf131", "bonds_angstrom": {"O119": 1.982, "O173": 2.045, "O97": 2.113, "O98": 2.133, "O134": 2.233, "O201": 2.813}, "iao_charge": 1.64, "iao_charge_in_the_clean_stack": 1.62}, {"atom": "O171", "bonds_angstrom": {"Hf182": 2.066, "Hf172": 2.089, "Hf128": 2.343}, "bond_angles_degrees": [86.6, 99.8, 133.8], "iao_charge": -0.82, "iao_charge_in_the_clean_stack": -0.83}], "distances_across_the_defect_angstrom": {"Ga90–Hf208": 3.8, "Ga90–Hf162": 4.12, "Hf208–Hf162": 4.7}, "new_bonds_angstrom": {"As86–Hf162": 3.12, "O97–Hf131": 2.11}, "broken_bonds_angstrom": {"Hf131–O171": 3.03}, "largest_move_of_a_host_atom_angstrom": {"within 5 Å": 1.25, "beyond": 0.78}, "localised_orbitals": [{"eV": 0.51, "spin": "both", "filling": 0.0, "share_on_the_near_atoms": 0.66, "largest_shares": {"Ga90": 0.25, "Hf162": 0.12, "Hf208": 0.09, "As92": 0.05}}, {"eV": 1.36, "spin": "both", "filling": 0.0, "share_on_the_near_atoms": 0.4, "largest_shares": {"Hf208": 0.17, "Ga84": 0.13, "As95": 0.08, "As80": 0.04}}], "included_correction_for_periodic_images_eV": 0.19, "near_atoms_angstrom": {"Ga90": [-0.57, 0.14, -2.35], "Hf208": [-1.8, 1.18, 1.1], "O143": [-0.09, -2.07, 1.63], "Hf162": [1.34, -2.24, 0.41], "O206": [-1.18, 0.08, 2.72], "O159": [2.69, -0.73, 1.27], "As95": [-1.72, 2.06, -1.56], "As92": [-1.85, -1.86, -1.79], "O112": [-3.21, -0.12, 0.87], "O156": [-0.47, 2.59, 2.33], "O139": [2.21, 2.64, 1.15], "O97": [0.27, -3.97, -0.29], "Hf191": [3.19, 1.18, 2.18], "O111": [1.64, 1.11, 3.53], "Hf174": [-1.16, -1.99, 3.34], "As74": [1.13, 0.02, -3.97], "O122": [-2.91, 2.68, 1.5], "O183": [2.55, -3.33, 1.36], "As86": [3.71, -1.99, -1.61], "O98": [-0.11, 4.85, 0.06], "O173": [-2.52, -4.21, 0.93], "Hf131": [-0.82, -5.34, 0.89], "O201": [-1.15, -4.2, 3.44], "Hf128": [-2.42, 4.0, 3.15], "O119": [0.87, -5.42, 1.92], "O134": [-0.91, 5.23, 2.58], "Hf172": [-4.71, 3.6, 1.18], "O171": [-3.41, 5.22, 1.41], "Hf182": [-4.78, -5.25, 1.36]}}, "change of HSE06's formation energy in a cell of twice the area, eV": 0.06, "higher_forms_without_the_electronic_search": {"HSE06": [{"eV_higher": 0.04, "net_spin_moment_mu_B": 0, "new_bonds_angstrom": {"O97–Hf131": 2.27}, "broken_bonds_angstrom": {"O159–Hf162": 2.94}}], "r²SCAN": [{"eV_higher": 0.08, "net_spin_moment_mu_B": 0, "new_bonds_angstrom": {"As86–Hf162": 3.1}, "broken_bonds_angstrom": {"Hf128–O156": 2.91}}]}}, {"charge": "+1", "formation_energy_eV": {"HSE06": 5.31, "HISS": 5.5, "r²SCAN": 5.71}, "in_HSE06": {"net_spin_moment_mu_B": 1, "atoms": [{"atom": "Ga90", "bonds_angstrom": {"As74": 2.423, "As95": 2.461, "As92": 2.493}, "bond_angles_degrees": [104.0, 112.5, 114.3], "iao_charge": -0.19, "iao_charge_in_the_clean_stack": 0.32}, {"atom": "Hf208", "bonds_angstrom": {"O122": 1.919, "O112": 1.924, "O206": 2.077, "O156": 2.338, "As95": 2.777}, "iao_charge": 1.45, "iao_charge_in_the_clean_stack": 1.53}, {"atom": "Hf162", "bonds_angstrom": {"O143": 1.883, "O183": 1.918, "O97": 2.177, "O159": 2.189, "As86": 3.167}, "iao_charge": 1.51, "iao_charge_in_the_clean_stack": 1.54}, {"atom": "Hf131", "bonds_angstrom": {"O119": 1.981, "O173": 2.046, "O97": 2.087, "O98": 2.128, "O134": 2.269}, "iao_charge": 1.64, "iao_charge_in_the_clean_stack": 1.62}, {"atom": "O171", "bonds_angstrom": {"Hf182": 2.07, "Hf172": 2.085, "Hf128": 2.314}, "bond_angles_degrees": [87.2, 100.3, 134.0], "iao_charge": -0.82, "iao_charge_in_the_clean_stack": -0.83}, {"atom": "O201", "bonds_angstrom": {"Hf190": 2.044, "Hf181": 2.076, "Hf174": 2.225}, "bond_angles_degrees": [98.6, 111.8, 129.7], "iao_charge": -0.77, "iao_charge_in_the_clean_stack": -0.77}], "distances_across_the_defect_angstrom": {"Ga90–Hf208": 3.44, "Ga90–Hf162": 3.52, "Hf208–Hf162": 4.56}, "new_bonds_angstrom": {"O97–Hf131": 2.09}, "broken_bonds_angstrom": {"Hf131–O171": 3.07, "Hf131–O201": 2.89}, "largest_move_of_a_host_atom_angstrom": {"within 5 Å": 1.21, "beyond": 0.84}, "hirshfeld_spins": {"Ga90": 0.3, "Hf162": 0.16, "As92": 0.09, "Hf208": 0.07}, "hyperfine_couplings_MHz": [{"atom": "Ga90", "isotope": "Ga-69", "isotropic": 317.7, "principal_values": [242.2, 244.7, 466.3]}, {"atom": "As92", "isotope": "As-75", "isotropic": 77.1, "principal_values": [45.6, 49.6, 136.3]}, {"atom": "Hf162", "isotope": "Hf-177", "isotropic": 74.6, "principal_values": [65.2, 65.9, 92.6]}, {"atom": "As95", "isotope": "As-75", "isotropic": -3.9, "principal_values": [-26.1, -22.0, 36.4]}], "localised_orbitals": [{"eV": 0.29, "spin": "down", "filling": 0.0, "share_on_the_near_atoms": 0.69, "largest_shares": {"Ga90": 0.3, "Hf162": 0.1, "As92": 0.08, "As95": 0.06}}, {"eV": 1.48, "spin": "up", "filling": 0.0, "share_on_the_near_atoms": 0.49, "largest_shares": {"Hf208": 0.17, "Ga84": 0.08, "Hf162": 0.08, "Ga90": 0.07}}], "included_correction_for_periodic_images_eV": 0.05, "near_atoms_angstrom": {"Ga90": [-0.3, 0.02, -1.85], "Hf208": [-1.76, 1.17, 1.04], "Hf162": [1.31, -2.14, 0.41], "O143": [-0.06, -2.14, 1.71], "O206": [-1.14, 0.08, 2.7], "O159": [2.7, -0.7, 1.29], "As95": [-1.7, 2.02, -1.6], "As92": [-1.93, -1.87, -1.81], "O112": [-3.19, -0.1, 0.87], "O156": [-0.46, 2.62, 2.34], "O139": [2.22, 2.67, 1.15], "O97": [0.26, -3.91, -0.31], "As74": [1.08, 0.01, -3.85], "Hf191": [3.19, 1.2, 2.17], "O111": [1.65, 1.12, 3.52], "Hf174": [-1.16, -1.97, 3.36], "O122": [-2.89, 2.65, 1.5], "O183": [2.56, -3.29, 1.3], "As86": [3.75, -1.98, -1.6], "O98": [-0.09, 4.86, 0.05], "O173": [-2.53, -4.24, 0.95], "Hf131": [-0.79, -5.31, 0.83], "O201": [-1.16, -4.19, 3.47], "Hf128": [-2.4, 4.0, 3.11], "O119": [0.87, -5.4, 1.9], "O134": [-0.91, 5.26, 2.57], "Hf172": [-4.68, 3.57, 1.15], "O171": [-3.4, 5.2, 1.41], "Hf190": [0.33, -5.47, 4.07], "Hf181": [-2.89, -4.45, 4.58], "Hf182": [-4.77, -5.27, 1.35]}}, "change of HSE06's formation energy in a cell of twice the area, eV": 0.08, "higher_forms_without_the_electronic_search": {"HSE06": [{"eV_higher": 0.1, "net_spin_moment_mu_B": 1}], "r²SCAN": [{"eV_higher": 0.1, "net_spin_moment_mu_B": 1}]}}, {"charge": "0", "formation_energy_eV": {"HSE06": 5.03, "HISS": 5.38, "r²SCAN": 5.23}, "in_HSE06": {"net_spin_moment_mu_B": 0, "atoms": [{"atom": "Ga90", "bonds_angstrom": {"As74": 2.501, "As95": 2.565, "As92": 2.593, "Hf162": 3.128, "Hf208": 3.189}, "iao_charge": -0.43, "iao_charge_in_the_clean_stack": 0.32}, {"atom": "Hf208", "bonds_angstrom": {"O112": 1.919, "O122": 1.943, "O206": 2.091, "O156": 2.376, "As95": 2.755, "Ga90": 3.189}, "iao_charge": 1.43, "iao_charge_in_the_clean_stack": 1.53}, {"atom": "Hf162", "bonds_angstrom": {"O143": 1.879, "O183": 1.957, "O159": 2.182, "O97": 2.203, "Ga90": 3.128, "As86": 3.205}, "iao_charge": 1.51, "iao_charge_in_the_clean_stack": 1.54}, {"atom": "Hf131", "bonds_angstrom": {"O119": 1.985, "O173": 2.048, "O97": 2.067, "O98": 2.126, "O134": 2.302}, "iao_charge": 1.63, "iao_charge_in_the_clean_stack": 1.62}, {"atom": "O171", "bonds_angstrom": {"Hf182": 2.075, "Hf172": 2.081, "Hf128": 2.303}, "bond_angles_degrees": [87.3, 100.7, 134.1], "iao_charge": -0.82, "iao_charge_in_the_clean_stack": -0.83}, {"atom": "O201", "bonds_angstrom": {"Hf190": 2.035, "Hf181": 2.062, "Hf174": 2.24}, "bond_angles_degrees": [98.9, 112.5, 129.8], "iao_charge": -0.76, "iao_charge_in_the_clean_stack": -0.77}], "distances_across_the_defect_angstrom": {"Ga90–Hf162": 3.13, "Ga90–Hf208": 3.19, "Hf208–Hf162": 4.43}, "new_bonds_angstrom": {"Ga90–Hf162": 3.13, "O97–Hf131": 2.07}, "broken_bonds_angstrom": {"Hf131–O171": 3.09, "Hf131–O201": 2.93}, "largest_move_of_a_host_atom_angstrom": {"within 5 Å": 1.18, "beyond": 0.89}, "localised_orbitals": [{"eV": 1.62, "spin": "both", "filling": 0.0, "share_on_the_near_atoms": 0.49, "largest_shares": {"Hf208": 0.12, "Ga90": 0.11, "Hf162": 0.1, "Ga84": 0.06}}], "included_correction_for_periodic_images_eV": -0.01, "near_atoms_angstrom": {"Ga90": [-0.11, -0.03, -1.5], "Hf208": [-1.71, 1.15, 0.99], "Hf162": [1.28, -2.07, 0.43], "O143": [-0.01, -2.19, 1.79], "O206": [-1.12, 0.08, 2.69], "As95": [-1.69, 1.98, -1.63], "O159": [2.71, -0.69, 1.32], "As92": [-1.97, -1.81, -1.81], "O112": [-3.18, -0.08, 0.87], "O156": [-0.44, 2.63, 2.34], "O139": [2.24, 2.69, 1.15], "As74": [1.0, 0.01, -3.74], "O97": [0.23, -3.86, -0.3], "Hf191": [3.2, 1.21, 2.16], "O111": [1.66, 1.13, 3.52], "Hf174": [-1.17, -1.96, 3.37], "O122": [-2.86, 2.64, 1.49], "O183": [2.58, -3.28, 1.26], "As86": [3.77, -1.97, -1.59], "O98": [-0.08, 4.86, 0.04], "O173": [-2.54, -4.26, 0.96], "Hf131": [-0.78, -5.3, 0.79], "Hf128": [-2.37, 3.99, 3.08], "O201": [-1.16, -4.2, 3.49], "O119": [0.88, -5.39, 1.89], "O134": [-0.89, 5.26, 2.57], "Hf172": [-4.64, 3.55, 1.13], "O171": [-3.38, 5.19, 1.39], "Hf190": [0.33, -5.46, 4.05], "Hf181": [-2.89, -4.47, 4.57], "Hf182": [-4.76, -5.28, 1.35]}}, "change of HSE06's formation energy in a cell of twice the area, eV": 0.09, "higher_forms_without_the_electronic_search": {"HSE06": [{"eV_higher": 0.04, "net_spin_moment_mu_B": 0, "new_bonds_angstrom": {"Ga90–Hf162": 3.12, "O97–Hf131": 2.24, "Hf117–O204": 2.3, "O137–Hf216": 2.18, "O145–Hf207": 2.82, "O150–Hf216": 2.34}, "broken_bonds_angstrom": {"Hf128–O171": 2.95, "O150–Hf199": 3.1, "O159–Hf162": 3.07, "O204–Hf216": 3.19}}], "r²SCAN": [{"eV_higher": 0.12, "net_spin_moment_mu_B": 0, "new_bonds_angstrom": {"Ga90–Hf162": 3.11, "O97–Hf131": 2.23, "Hf128–O166": 2.62, "O150–Hf216": 2.36}, "broken_bonds_angstrom": {"O150–Hf199": 3.25, "O159–Hf162": 3.39}}, {"eV_higher": 0.17, "net_spin_moment_mu_B": 0, "new_bonds_angstrom": {"Ga90–Hf162": 3.14}}, {"eV_higher": 0.48, "net_spin_moment_mu_B": 0, "new_bonds_angstrom": {"Ga90–Hf162": 2.94, "O97–Hf131": 2.22, "O102–Hf208": 2.06, "H103–Hf208": 1.98, "Hf117–O210": 2.58, "O122–Hf202": 2.32, "Hf128–O166": 2.3, "Hf140–O166": 2.68, "O150–Hf216": 2.21, "Hf202–O206": 2.1}, "broken_bonds_angstrom": {"O102–Hf154": 3.33, "O122–Hf128": 2.95, "O150–Hf199": 3.54, "O151–Hf202": 3.1, "O156–Hf208": 4.61, "O159–Hf162": 3.63, "O206–Hf208": 4.26}}]}}, {"charge": "−1", "formation_energy_eV": {"HSE06": 6.18, "HISS": 6.81, "r²SCAN": 6.06}, "in_HSE06": {"net_spin_moment_mu_B": 1, "atoms": [{"atom": "Ga90", "bonds_angstrom": {"As74": 2.551, "As92": 2.577, "Hf208": 3.001, "Hf162": 3.042}, "bond_angles_degrees": [84.2, 92.8, 98.2, 102.6, 113.9, 142.7], "iao_charge": -0.44, "iao_charge_in_the_clean_stack": 0.32}, {"atom": "Hf208", "bonds_angstrom": {"O112": 1.97, "O122": 2.001, "O206": 2.124, "O156": 2.181, "As95": 2.818, "Ga90": 3.001}, "iao_charge": 1.39, "iao_charge_in_the_clean_stack": 1.53}, {"atom": "Hf162", "bonds_angstrom": {"O143": 1.874, "O97": 1.977, "O183": 1.988, "Ga90": 3.042, "As86": 3.23}, "iao_charge": 1.43, "iao_charge_in_the_clean_stack": 1.54}, {"atom": "As95", "bonds_angstrom": {"Ga88": 2.383, "Ga84": 2.462, "Hf208": 2.818, "Hf172": 3.141}, "bond_angles_degrees": [77.2, 98.6, 102.5, 105.4, 118.9, 144.6], "iao_charge": -0.41, "iao_charge_in_the_clean_stack": -0.33}, {"atom": "Hf128", "bonds_angstrom": {"O210": 2.013, "O121": 2.05, "O134": 2.052, "O129": 2.061, "O122": 2.095, "O166": 2.657}, "iao_charge": 1.56, "iao_charge_in_the_clean_stack": 1.56}, {"atom": "O156", "bonds_angstrom": {"Hf169": 2.137, "Hf213": 2.153, "Hf208": 2.181}, "bond_angles_degrees": [99.4, 126.6, 134.0], "iao_charge": -0.82, "iao_charge_in_the_clean_stack": -0.84}, {"atom": "O171", "bonds_angstrom": {"Hf172": 2.015, "Hf182": 2.15, "Hf131": 2.199}, "bond_angles_degrees": [99.6, 109.6, 150.7], "iao_charge": -0.78, "iao_charge_in_the_clean_stack": -0.83}, {"atom": "O150", "bonds_angstrom": {"Hf202": 2.176, "Hf195": 2.207, "Hf191": 2.236, "Hf216": 2.3}, "bond_angles_degrees": [88.8, 94.3, 94.8, 110.9, 118.0, 143.4], "iao_charge": -0.82, "iao_charge_in_the_clean_stack": -0.83}], "distances_across_the_defect_angstrom": {"Ga90–Hf208": 3.0, "Ga90–Hf162": 3.04, "Hf208–Hf162": 4.72}, "new_bonds_angstrom": {"Ga90–Hf162": 3.04, "As95–Hf172": 3.14, "O97–Hf131": 2.21, "Hf117–O204": 2.28, "O137–Hf216": 2.14, "O145–Hf207": 2.41, "O150–Hf216": 2.3}, "broken_bonds_angstrom": {"Ga90–As95": 3.53, "Hf128–O156": 2.96, "Hf128–O171": 3.05, "O150–Hf199": 3.19, "O159–Hf162": 3.14, "O204–Hf216": 3.22}, "largest_move_of_a_host_atom_angstrom": {"within 5 Å": 1.61, "beyond": 0.73}, "hirshfeld_spins": {"Ga90": 0.27, "Hf162": 0.24, "Hf208": 0.14, "As95": 0.1}, "hyperfine_couplings_MHz": [{"atom": "Ga90", "isotope": "Ga-69", "isotropic": -253.3, "principal_values": [-341.6, -332.8, -85.5]}, {"atom": "Hf162", "isotope": "Hf-177", "isotropic": 280.2, "principal_values": [265.0, 269.4, 306.2]}, {"atom": "As95", "isotope": "As-75", "isotropic": 71.8, "principal_values": [39.4, 40.9, 135.1]}, {"atom": "Hf208", "isotope": "Hf-177", "isotropic": 61.4, "principal_values": [52.3, 55.7, 76.3]}], "localised_orbitals": [{"eV": 0.25, "spin": "up", "filling": 1.0, "share_on_the_near_atoms": 0.72, "largest_shares": {"Ga90": 0.26, "Hf162": 0.16, "As95": 0.14, "Hf208": 0.1}}, {"eV": 1.36, "spin": "down", "filling": 0.0, "share_on_the_near_atoms": 0.68, "largest_shares": {"Ga90": 0.27, "Hf162": 0.15, "Hf208": 0.1, "As95": 0.08}}], "included_correction_for_periodic_images_eV": -0.05, "near_atoms_angstrom": {"Ga90": [-0.02, -0.22, -1.23], "Hf208": [-1.5, 1.18, 0.98], "O206": [-1.11, -0.08, 2.64], "Hf162": [1.09, -2.69, 0.18], "O143": [0.13, -2.38, 1.76], "As92": [-2.02, -1.75, -1.77], "O156": [-0.13, 2.3, 2.26], "O112": [-3.11, 0.06, 0.9], "O159": [3.11, -0.73, 1.56], "As95": [-2.32, 2.44, -1.4], "O139": [2.37, 2.61, 1.13], "As74": [0.85, 0.09, -3.6], "Hf174": [-1.11, -2.08, 3.27], "O122": [-2.57, 2.75, 1.58], "Hf191": [3.23, 1.17, 2.22], "O111": [1.78, 0.87, 3.59], "Hf213": [-0.19, 1.05, 4.01], "O97": [-0.06, -4.23, -0.28], "As86": [3.69, -1.9, -1.58], "Hf169": [0.9, 4.1, 1.75], "Ga88": [-0.72, 4.19, -1.64], "O183": [2.7, -3.54, 0.98], "Hf202": [-4.18, -0.24, 2.65], "Ga84": [-3.22, 2.08, -3.66], "O166": [-3.88, 1.5, 3.65], "O210": [-1.42, 2.57, 4.72], "Hf128": [-2.44, 3.72, 3.43], "Hf172": [-4.16, 3.78, 0.77], "O134": [-0.94, 4.93, 2.71], "Hf131": [-1.14, -5.53, 1.15], "O150": [5.11, 0.35, 3.11], "O171": [-3.07, 5.46, 1.0], "O121": [-4.42, 3.9, 2.9], "Hf195": [4.94, -0.97, 4.88], "Hf182": [-4.67, -5.15, 1.31], "Hf216": [-5.65, 2.49, 3.74], "O129": [-2.71, 5.35, 4.67]}}, "higher_forms_without_the_electronic_search": {"HSE06": [{"eV_higher": 0.28, "net_spin_moment_mu_B": 1, "new_bonds_angstrom": {"Ga90–Hf162": 2.93, "O97–Hf131": 2.04}, "broken_bonds_angstrom": {"Hf131–O171": 3.07, "Hf131–O201": 2.94}}], "r²SCAN": [{"eV_higher": 0.24, "net_spin_moment_mu_B": 1, "new_bonds_angstrom": {"Ga90–Hf162": 2.99, "O97–Hf131": 2.2, "Hf128–O166": 2.56, "O145–Hf207": 2.39, "O150–Hf216": 2.3}, "broken_bonds_angstrom": {"O150–Hf199": 3.34, "O159–Hf162": 3.46}}, {"eV_higher": 0.66, "net_spin_moment_mu_B": 1, "new_bonds_angstrom": {"Ga90–Hf162": 2.97}}]}}, {"charge": "−2", "formation_energy_eV": {"HSE06": 7.22, "HISS": 8.05, "r²SCAN": 6.9}, "in_HSE06": {"net_spin_moment_mu_B": 0, "atoms": [{"atom": "Ga90", "bonds_angstrom": {"As74": 2.625, "As92": 2.63, "Hf162": 2.886, "Hf208": 2.922}, "bond_angles_degrees": [87.1, 91.1, 92.6, 109.8, 115.6, 134.6], "iao_charge": -0.61, "iao_charge_in_the_clean_stack": 0.32}, {"atom": "Hf208", "bonds_angstrom": {"O112": 1.973, "O122": 2.039, "O206": 2.143, "O156": 2.213, "As95": 2.847, "Ga90": 2.922}, "iao_charge": 1.36, "iao_charge_in_the_clean_stack": 1.53}, {"atom": "Hf162", "bonds_angstrom": {"O143": 1.885, "O97": 1.975, "O183": 2.011, "Ga90": 2.886, "As86": 3.288}, "iao_charge": 1.38, "iao_charge_in_the_clean_stack": 1.54}, {"atom": "As95", "bonds_angstrom": {"Ga88": 2.373, "Ga84": 2.446, "Hf208": 2.847, "Hf172": 2.966}, "bond_angles_degrees": [80.4, 100.9, 101.1, 104.4, 122.2, 141.0], "iao_charge": -0.42, "iao_charge_in_the_clean_stack": -0.33}, {"atom": "Hf128", "bonds_angstrom": {"O210": 2.021, "O121": 2.052, "O134": 2.053, "O122": 2.076, "O129": 2.086, "O166": 2.613}, "iao_charge": 1.56, "iao_charge_in_the_clean_stack": 1.56}, {"atom": "O171", "bonds_angstrom": {"Hf172": 2.02, "Hf182": 2.141, "Hf131": 2.181}, "bond_angles_degrees": [99.8, 110.0, 150.2], "iao_charge": -0.77, "iao_charge_in_the_clean_stack": -0.83}, {"atom": "O150", "bonds_angstrom": {"Hf202": 2.18, "Hf195": 2.193, "Hf191": 2.248, "Hf216": 2.28}, "bond_angles_degrees": [89.0, 94.8, 95.1, 112.4, 117.4, 142.9], "iao_charge": -0.81, "iao_charge_in_the_clean_stack": -0.83}, {"atom": "Hf199", "bonds_angstrom": {"O159": 1.955, "O151": 1.993, "O183": 2.087, "O114": 2.121, "O145": 2.208, "As86": 3.131}, "iao_charge": 1.53, "iao_charge_in_the_clean_stack": 1.53}], "distances_across_the_defect_angstrom": {"Ga90–Hf162": 2.89, "Ga90–Hf208": 2.92, "Hf208–Hf162": 4.75}, "new_bonds_angstrom": {"Ga90–Hf162": 2.89, "As95–Hf172": 2.97, "O97–Hf131": 2.17, "Hf117–O204": 2.28, "Hf128–O166": 2.61, "O137–Hf216": 2.13, "O145–Hf207": 2.33, "O150–Hf216": 2.28}, "broken_bonds_angstrom": {"Ga90–As95": 3.84, "Hf128–O171": 3.04, "O150–Hf199": 3.25, "O159–Hf162": 3.26, "O204–Hf216": 3.24}, "largest_move_of_a_host_atom_angstrom": {"within 5 Å": 1.67, "beyond": 0.72}, "localised_orbitals": [{"eV": 0.73, "spin": "both", "filling": 1.0, "share_on_the_near_atoms": 0.75, "largest_shares": {"Ga90": 0.32, "Hf162": 0.16, "Hf208": 0.13, "As95": 0.08}}], "included_correction_for_periodic_images_eV": 0.05, "near_atoms_angstrom": {"Ga90": [0.09, -0.34, -1.03], "Hf208": [-1.47, 1.16, 0.93], "O206": [-1.08, -0.09, 2.63], "Hf162": [1.08, -2.78, 0.16], "O143": [0.12, -2.46, 1.76], "As92": [-2.04, -1.71, -1.75], "O112": [-3.1, 0.05, 0.89], "O156": [-0.14, 2.31, 2.27], "O159": [3.16, -0.72, 1.59], "As74": [0.82, 0.08, -3.52], "O139": [2.37, 2.61, 1.13], "As95": [-2.43, 2.54, -1.36], "Hf174": [-1.1, -2.08, 3.25], "O122": [-2.55, 2.78, 1.53], "O111": [1.78, 0.88, 3.59], "Hf191": [3.24, 1.18, 2.22], "O97": [-0.12, -4.28, -0.31], "As86": [3.73, -1.89, -1.57], "Ga88": [-0.76, 4.2, -1.63], "O183": [2.74, -3.57, 0.96], "Hf202": [-4.16, -0.22, 2.64], "Hf199": [4.31, -2.3, 1.48], "Ga84": [-3.24, 2.12, -3.63], "O166": [-3.85, 1.52, 3.64], "O210": [-1.42, 2.56, 4.72], "Hf128": [-2.43, 3.7, 3.38], "O151": [-5.21, -1.5, 1.3], "Hf172": [-4.14, 3.79, 0.71], "O134": [-0.93, 4.93, 2.72], "Hf131": [-1.14, -5.52, 1.14], "O150": [5.14, 0.38, 3.13], "O114": [4.57, -2.5, 3.58], "O171": [-3.06, 5.48, 1.0], "O121": [-4.4, 3.9, 2.87], "O145": [4.84, -4.36, 2.06], "Hf195": [4.95, -0.96, 4.86], "Hf182": [-4.66, -5.15, 1.31], "Hf216": [-5.63, 2.5, 3.72], "O129": [-2.71, 5.33, 4.66]}}, "higher_forms_without_the_electronic_search": {"r²SCAN": [{"eV_higher": 0.62, "net_spin_moment_mu_B": 0, "new_bonds_angstrom": {"Ga90–Hf162": 2.86, "O97–Hf131": 2.15, "Hf128–O166": 2.53, "O145–Hf207": 2.31, "O150–Hf216": 2.28}, "broken_bonds_angstrom": {"Ga90–As95": 3.04, "O150–Hf199": 3.39, "O159–Hf162": 3.57}}]}}], "to_add_to_HSE06's_formation_energies_eV": {"with O from amorphous HfO₂ that is in equilibrium with the element Hf": -5.2}, "agreement_of_the_functionals": {"formation_energies_of_one_sign": "5 of 5"}, "run_times": ["r²SCAN relaxation in our DFT code, 17 runs (216 to 217 atoms): 143 to 1,582 s each on 16 vCPUs (AMD EPYC, Intel Xeon).", "search of the defect's forms with the learned potential PET-MAD, 2 runs (216 atoms): 190 to 219 s each on 16 vCPUs (AMD EPYC, Intel Xeon).", "r²SCAN single point with a search for lower states in our DFT code, 6 runs (216 to 217 atoms): 282 to 879 s each on 32 vCPUs (AMD EPYC, AMD EPYC 9755, Intel Xeon).", "r²SCAN rough single points on the proposed forms in our DFT code, 2 runs (216 atoms): 223 to 322 s each on 16 vCPUs (Intel Xeon).", "r²SCAN relaxation in our DFT code, 9 runs (216 atoms): 189 to 1,781 s each on 32 vCPUs (AMD EPYC, AMD EPYC 9755, Intel Xeon).", "r²SCAN relaxation in our DFT code, 3 runs (216 to 217 atoms): 18 to 21 s each on one H100.", "relaxations with a learned potential, and not DFT, 10 runs (216 atoms): 6 to 16 s each on one shared H100.", "HSE06 relaxation in our DFT code, 2 runs (216 to 217 atoms): 416 to 1,726 s each on 32 vCPUs (AMD EPYC).", "HSE06 single point with a search for lower states in our DFT code, 12 runs (216 to 217 atoms): 66 to 92 s each on one H100.", "HSE06 relaxation in our DFT code, 13 runs (216 to 433 atoms): 23 to 295 s each on one H100.", "HISS single point with a search for lower states in our DFT code, 5 runs (216 atoms): 89 to 109 s each on one H100.", "HISS single point with a search for lower states in our DFT code (217 atoms): 97 s on one H200.", "TASK single point with a search for lower states in our DFT code, 5 runs (216 atoms): 22 to 46 s each on one H100.", "TASK single point with a search for lower states in our DFT code (217 atoms): 24 s on one H200.", "HSE06 relaxation in our DFT code (434 atoms): 2,775 s on 60 vCPUs (AMD EPYC)."]}